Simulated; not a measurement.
{"formula": "Bi3Te2Se", "space_group": "P-3m1", "property": "band gap", "method": {"name": "HSE06, without phonons or spin–orbit coupling, but for the values that name the coupling", "program": "dft", "known_error": "In our tests HSE06 closed several narrow gaps, of up to 0.3 eV, and an optical one of 0.75 eV. A zero can also be false where the real crystal has a lower symmetry."}, "notes": ["The calculation keeps the crystal's symmetry, so it could miss a gap that needs orbitals or charges to order, or atoms to pair."], "caution": "The crystal's structure or ground state is in some doubt; see the notes after the results.", "structure": {"cell": {"a": 4.346, "c": 24.463}, "sites": [["Bi", "2c", 0, 0, 0.133], ["Bi", "2d", "1/3", "2/3", 0.2818], ["Bi", "2d", "1/3", "2/3", 0.5345], ["Te", "2c", 0, 0, 0.3532], ["Te", "2d", "1/3", "2/3", 0.0623], ["Se", "2d", "1/3", "2/3", 0.7921]], "relaxed_in": "r²SCAN+rVV10", "starting_structure": "a calculated one from the Open Quantum Materials Database"}, "values": {"band_gap_eV": 0.0, "band_gap_with_spin_orbit_eV": 0.0}, "ground_state": {"method": "r²SCAN+rVV10", "program": "dft", "energy_above_hull_meV_per_atom": 1, "band_gap_eV": 0.0, "band_gap_with_spin_orbit_eV": 0.0, "magnetic_order": "none"}, "notes_on_the_results": {"notes": ["The valence and conduction bands overlap, by at least 0.10 eV.", "When HSE06 is made self-consistent with spin–orbit coupling, any gap is still under 0.05 eV.", "The remaining notes are on the crystal's structure and ground state.", "The ground state's bands, in r²SCAN+rVV10, touch or overlap only slightly, and that functional can close a real gap."]}, "run_times": {"this_property": ["HSE06 single point with band energies (12 atoms, 36 k-points, bands at 7 k-points): 51 s on 16 vCPUs (AMD EPYC).", "HSE06+SOC single point with band energies (12 atoms, 36 k-points, bands at 5 k-points): 4.7 min on 32 vCPUs (AMD EPYC).", "Together these used 2.7 vCPU-hours."]}}